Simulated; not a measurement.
{"formula": "Co3MnN4", "space_group": "I-42m", "property": "magnetic moments under pressure", "method": {"name": "r²SCAN, from cells of slightly less and more volume with the shape and atoms relaxed, at 0 K", "program": "dft", "known_error": "In our tests of r²SCAN on three strongly magnetic metals, the net moment's fall with pressure was within 12% of the measured one in two of them, but three times too small in YFe₂, and in 29 crystals whose d ln m/d ln V was 1 or more, another meta-GGA found no magnetic order in half, and typically differed by a factor of two in the rest."}, "notes": ["The remaining notes are on the crystal's structure and ground state.", "r²SCAN can give a metal moments that are too large, or that the real one lacks, and can choose the wrong order.", "r²SCAN puts the magnetic metals Cr, Fe and Co too low in energy beside many of their compounds, so this crystal's energy above the hull may be too high."], "caution": "The crystal's structure or ground state is in some doubt; see the notes after the results.", "structure": {"cell": {"a": 4.291, "c": 8.602}, "sites": [["Co", "2a", 0, 0, 0], ["Co", "4d", 0, 0.5, 0.25], ["Mn", "2b", 0, 0, 0.5], ["N", "8i", 0.2413, 0.2413, 0.3785]], "relaxed_in": "r²SCAN", "starting_structure": "a calculated one from the Alexandria database"}, "values": {"log_moment_slope_with_log_volume": 2.99, "hydrostatic_bulk_modulus_GPa": 159}, "ground_state": {"method": "r²SCAN", "program": "dft", "energy_above_hull_meV_per_atom": 106, "magnetic_order": "ferrimagnetic"}, "notes_on_the_results": {"notes": ["With 2% less and more volume (steps of 0.02 in ln V), and the shape and atoms relaxed, in the same magnetic order, the pressure changes by +3.23 and −3.12 GPa, which is a bulk modulus of 159 GPa. Each 1% of volume changes a by 0.35% and c by 0.31%.", "The integral of the spin density's size, which is 0.90 μB per atom, changes by −6.45% when squeezed and by +5.52% when stretched, so d ln m/d ln V is 2.99. The net moment changes by −0.005 and +0.002 μB per formula unit.", "The remaining notes are on the crystal's structure and ground state.", "Against the structure on which the magnetic orders were first compared, the lowest one's relaxation strains the crystal by up to 1.2%."]}, "run_times": {"this_property": ["r²SCAN relaxation in a fixed cell, 5 runs (8 atoms, 1,024 k-points, spin-polarised): from 7 s (1 step) to 18 s (3 steps) on 16 vCPUs, summing to 60 s."]}}